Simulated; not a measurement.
{"formula": "MnNiGe", "space_group": "Pnma", "property": "Bader charges", "method": {"name": "r²SCAN, with Bader's analysis of the density", "program": "our DFT code", "known_error": "In our tests on over 100 crystals, our DFT code's and VASP's mean charges of an element differed by 0.01 e in the median, and by about 0.3 e at most, in perchlorates, where our DFT code's match a calculation with all the electrons."}, "notes": ["A Bader charge is not an oxidation state: in a salt it's usually smaller, and in an alloy it also counts how the atoms share the space.", "Our own script averages the atoms' charges, and gives any maximum of the density on a bond between two like atoms of a non-metal or metalloid to those atoms.", "Electrons between the atoms, as in an electride, count as an atom's unless the density has a maximum there.", "The remaining notes are on the crystal's structure and ground state.", "A real form can lie above another if it is made at high pressure or temperature. DFT can also misrank two forms, as r²SCAN puts rutile above anatase, and hcp Co above bcc.", "r²SCAN can give a metal moments that are too large, or that the real one lacks, and can choose the wrong order.", "r²SCAN's large moments on Mn made several metals' volumes over 5% too large in our tests."], "caution": "The crystal's structure or ground state is in some doubt; see the notes after the results.", "structure": {"cell": {"a": 6.094, "b": 3.678, "c": 7.05}, "sites": [["Mn", "4c", 0.0305, 0.25, 0.1786], ["Ni", "4c", 0.1429, 0.25, 0.56], ["Ge", "4c", 0.2595, 0.25, 0.874]], "relaxed_in": "r²SCAN", "starting_structure": "a calculated one from the Materials Project"}, "values": {"mean_charges_e": {"Mn": 0.77, "Ni": -0.3, "Ge": -0.47}, "mean_basin_volumes_Å3": {"Mn": 11.4, "Ni": 12.4, "Ge": 15.7}}, "ground_state": {"method": "r²SCAN", "program": "our DFT code", "energy_above_hull_meV_per_atom": 14, "magnetic_order": "ferromagnetic"}, "notes_on_the_results": {"notes": ["The remaining notes are on the crystal's structure and ground state.", "The crystal lies 14 meV per atom above another structure of this formula, one from our own calculations in space group P-62m."]}, "run_times": {"this_property": ["Our DFT code, r²SCAN single point with Bader charges (12 atoms, 576 k-points, spin-polarised): 44 s on 16 vCPUs (AMD EPYC)."]}}